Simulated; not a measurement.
{"formula": "Sr3Ag9In2", "space_group": "Immm", "property": "optical response and colour of a metal", "method": {"name": "r²SCAN", "program": "dft", "known_error": "In our tests on 21 metals, its reflectance near 633 nm missed the measured one by 4 percentage points in the median, but by 19 to 28 in copper, TiN and AuAl₂, and in an earlier test by 38 in VN."}, "notes": ["The spectrum is that of independent particles, without local fields or spin–orbit coupling. The free electrons' damping isn't calculated, but taken as 0.1 eV. The transitions between bands are smeared by 0.1 eV, and their lifetimes, which would smooth peaks and dips, are left out.", "A reflectance is a flat surface's at normal incidence, and the colour is that of its mirror reflection in daylight. They and ε are means over polarisations. The film is free-standing and has that mean ε, and the sunlight is AM1.5G. The sphere is far smaller than the wavelength, and a value for a range is a mean over photon energy.", "r²SCAN puts the filled d bands of Ag too high, so any transitions from them begin too low, in a true metal by some tenths of an eV.", "The lowest plasmon is taken as the first energy at which ε₁ rises through zero with an ε₂ under 2, or under 5 if that zero is sharp. The strongest peak of energy loss can lie far higher. Over 8 eV ε₁ often grazes zero, so the plasmon can be many eV wide, and another zero could have counted. Its energy hasn't been tested against measurement."], "values": {"unscreened_plasma_energy_of_free_electrons_eV": 4.22, "least_unscreened_plasma_energy_over_polarisations_eV": 3.66, "polarisation_of_plasmon_and_onset": "along a", "lowest_plasmon_eV": 8.03, "interband_onset_eV": null, "reflectance_percent": {"450 nm": 70, "550 nm": 74, "633 nm": 74, "650 nm": 75}, "permittivity_at_633_nm": {"ε1": -14, "ε2": 12}, "interband_ε2": {"0.5 eV": 106, "0.75 eV": 69, "1 eV": 43, "1.25 eV": 25, "1.5 eV": 19, "2 eV": 11, "3 eV": 4.0, "5 eV": 3.6}, "plasmonic_quality_−ε1/ε2_at_633_nm": 1.2, "colour_CIELAB": {"L*": 89, "a*": -1, "b*": 3, "C*": 3}, "sunlight_absorbed_by_an_opaque_piece_percent": 24, "daylight_through_a_10_nm_film_percent": 36, "width_of_hyperbolic_range_eV": 0.0, "absorption_of_a_small_sphere_in_water_um2_per_um3": {"400 to 700 nm": 28, "700 to 1350 nm": 3.5}, "mean_interband_ε2_from_800_to_2500_nm": 48}, "structure": {"cell": {"a": 4.733, "b": 9.799, "c": 14.147}, "sites": [["Sr", "2a", 0, 0, 0], ["Sr", "4i", 0, 0, 0.2949], ["Ag", "2d", 0.5, 0, 0.5], ["Ag", "8l", 0, 0.2854, 0.1329], ["Ag", "8l", 0, 0.3571, 0.3322], ["In", "4h", 0, 0.196, 0.5]], "relaxed_in": "r²SCAN", "starting_structure": "a calculated one from the Alexandria database"}, "ground_state": {"method": "r²SCAN", "program": "dft", "energy_above_hull_meV_per_atom": 46, "magnetic_order": "none"}, "notes_on_the_results": {"notes": ["The free electrons' plasma energy is 4.22 eV (5.0 along a, 3.7 along b and 4.0 along c). The plasmon is given for light polarised along a, where the crystal conducts best. That polarisation's ε₁ first rises through zero at 4.90 eV, but with an ε₂ of 3.2 that is too damped to count as a plasmon. With such a loss a zero counts only if its width is under a fifth of its energy, and this one's width is more than that energy. The lowest zero that is sharp, or has little loss, is the plasmon at 8.03 eV. By axis, the lowest plasmons are: none under 8 eV (a zero at 4.90 eV is too damped) along a, 7.25 eV (a zero at 4.27 eV is too damped) along b and none under 8 eV along c.", "Up to 8 eV, the mean ε₂ of the transitions between bands has a local peak of 4.0 at 5.4 eV. For light polarised along a, the ε₂ of the transitions between bands is already over 1 at 0.3 eV, the lowest energy that is looked at, so no onset is given. A clear window, in which it stays under 1 just above the plasmon, is looked for only where the plasmon lies under 5 eV.", "At 633 nm, depending on the polarisation, it reflects 75% along a, 73% along b and 76% along c, a contrast of 3 points.", "Between 0.5 and 5 eV, a small sphere of it in water absorbs with its most prominent peak at 3.48 eV, where its cross-section for each volume is 142 μm² per μm³ and ε is −3.3 + 2.4i for the polarisation that absorbs most. The sphere's plasmon needs ε₁ near −3.5 and a small ε₂.", "From 4.28 eV to 5.38 eV, ε₁ is negative for one polarisation and positive for another, and that is the widest of several such stretches. But to count as hyperbolic it has to be larger in size than ε₂ in both, and no such range is 0.05 eV wide. Within that stretch it comes nearest at 5.23 eV, where ε is 0.47 + 3.9i along a, 0.04 + 3.9i along b and −0.48 + 4.0i along c."]}, "run_times": {"this_property": ["r²SCAN single point with independent-particle optics (14 atoms, 189 k-points, 223 bands, k·p interpolation between the k-points): 4.2 min on 4 vCPUs (Intel Xeon)."]}}